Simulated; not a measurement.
{"formula": "MnFe6Co", "space_group": "R-3m", "property": "plasma frequency and Fermi velocity", "method": {"name": "r²SCAN", "program": "The DFT code and BoltzTraP2 26.3.1", "known_error": "In our tests on 28 metals, its plasma frequencies missed the measured ones by 13% in the median and were mostly too high, most of all in the magnets Fe and FeSn, at 1.7 and 2.6 times the measured."}, "notes": ["BoltzTraP2 interpolated the bands from 213 irreducible k-points. The sums over the Fermi surface are at 300 K, without spin–orbit coupling. The plasma frequency is Drude's, unscreened. All electrons are taken to have one mean free path λ, which isn't calculated. Correlations that make electrons heavier are left out.", "These are the figures of the magnetic order that is given, and can change much with that order.", "The remaining notes are on the crystal's structure and ground state.", "r²SCAN puts the magnetic metals Cr, Fe and Co too low in energy beside many of their compounds, so one that has been made can seem unstable, most of all where that element is among its competing phases.", "r²SCAN can give a metal moments that are too large, or that the real one lacks, and can choose the wrong order."], "structure": {"cell": {"a": 4.071, "c": 20.032}, "sites": [["Mn", "3a", 0, 0, 0], ["Fe", "6c", 0, 0, 0.1279], ["Fe", "6c", 0, 0, 0.2528], ["Fe", "6c", 0, 0, 0.3791], ["Co", "3b", 0, 0, 0.5]], "relaxed_in": "r²SCAN", "starting_structure": "a calculated one from the Alexandria database"}, "values": {"plasma_frequency_eV": 4.87, "rms_fermi_velocity_1e5_m_per_s": 5.1, "resistivity_times_mean_free_path_1e-16_ohm_m2": 14.5, "lowest_plasma_frequency_eV": 4.71, "highest_plasma_frequency_eV": 5.18, "resistivity_times_mean_free_path_along_best_axis_1e-16_ohm_m2": 13.9, "resistivity_times_mean_free_path_along_worst_axis_1e-16_ohm_m2": 14.8, "spin_polarisation_of_current_percent": 80}, "ground_state": {"method": "r²SCAN", "program": "dft", "energy_above_hull_meV_per_atom": 68, "magnetic_order": "ferromagnetic"}, "notes_on_the_results": {"notes": ["The plasma frequency is 4.71 eV in the ab plane and 5.18 along c, with a root mean square of 4.87.", "The resistivity times λ is 14.8 × 10⁻¹⁶ Ω m² in the ab plane and 13.9 along c, with a harmonic mean of 14.5.", "The mean plasma frequency is 4.62 eV for the majority spin and 1.55 eV for the minority spin, which add in squares. In these sums the two spins have 0.12 and 0.30 states per eV and atom, with root-mean-square velocities of 9.02 and 1.92 × 10⁵ m/s. With one relaxation time, the current's spin polarisation is 80%, in favour of the majority spin."]}, "run_times": {"this_property": ["r²SCAN single point with band energies, 3 runs (8 atoms, 864 k-points, spin-polarised): from 16 s (bands at 98 k-points) to 22 s (bands at 320 k-points) on 16 vCPUs (AMD EPYC), summing to 55 s.", "BoltzTraP2, band interpolation and Boltzmann transport, 2 runs (8 atoms): 28 s (11 bands, 98 irreducible k-points) and 36 s (12 bands, 213 irreducible k-points) on 4 vCPUs (AMD EPYC).", "Together these used 19 vCPU-minutes."]}}